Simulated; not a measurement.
{"formula": "SnGeSe4", "space_group": "P-42c", "property": "dielectric response", "method": {"name": "r²SCAN perturbation theory for the field, and r²SCAN+rVV10 finite displacements for the vibrations, at 0 K", "program": "dft", "known_error": "In our tests against measurements, in r²SCAN, electronic permittivities of main-group and closed-shell compounds were typically 4% too high (65 crystals), and static ones under 20 were 4% off (85, mostly measured at room temperature)."}, "notes": ["In our tests on crystals that have gaps under 1.5 eV and no Pb or Bi, the electronic permittivity was up to 40% off.", "The indices and the reflectance, at normal incidence, hold well below the gap and above the vibrations, and the polarisability is by Clausius and Mossotti's relation. A single permittivity is a mean over directions, and the single index and the reflectance follow from the mean electronic permittivity. The principal indices are listed lowest first, and the birefringence is their spread.", "Tensors have x along a and y in the plane of a and b, and a Born tensor is that of the atom at its site's listed position, with a row for each direction of the field.", "The listed frequencies are harmonic, at Γ and transverse, with each degenerate set given once. Stability away from Γ wasn't calculated.", "The static permittivity is for a cell that keeps its shape, so it leaves out any part from a piezoelectric strain.", "The values leave out spin–orbit coupling."], "caution": "Some of these results are doubtful; see the notes after them.", "structure": {"cell": {"a": 5.866, "c": 9.937}, "sites": [["Sn", "2e", 0, 0, 0], ["Ge", "2b", 0.5, 0, 0.25], ["Se", "8n", 0.2611, 0.2757, 0.6258]], "relaxed_in": "r²SCAN+rVV10", "starting_structure": "a calculated one from the Alexandria database"}, "values": {"static_permittivity": 10.6, "electronic_permittivity": 7.21, "ionic_permittivity": 3.35, "refractive_index": 2.68, "principal_refractive_indices": [2.665, 2.665, 2.723], "birefringence": 0.058, "reflectance_below_the_gap": 0.209, "electronic_polarisability_Å3_per_formula_unit": 27.5, "static_permittivity_tensor": [[10.1, 0, 0], [0, 10.1, 0], [0, 0, 11.5]], "electronic_permittivity_tensor": [[7.1, 0, 0], [0, 7.1, 0], [0, 0, 7.41]], "born_charges_e": [{"site": "Sn", "mean": 3.13, "tensor": [[3.14, 1.05, 0], [-1.05, 3.14, 0], [0, 0, 3.12]]}, {"site": "Ge", "mean": 2.77, "tensor": [[3.48, 0, 0], [0, 1.78, 0], [0, 0, 3.07]]}, {"site": "Se", "mean": -1.48, "tensor": [[-0.9, -0.07, -0.14], [-0.23, -1.98, -0.73], [-0.13, -0.88, -1.55]]}], "infrared_active_frequencies_cm-1": [53, 56, 60, 67, 74, 118, 131, 206, 225, 237, 258, 268, 307], "permittivity_that_each_adds": [0.06, 0.65, 0.11, 0.67, 0.05, 0.07, 0.05, 0.43, 0.71, 0.11, 0.2, 0.15, 0.07], "other_optical_frequencies_cm-1": [69, 85, 94, 103, 105, 178, 189, 204, 207, 232, 272], "highest_polar_longitudinal_frequency_cm-1": 311}, "ground_state": {"method": "r²SCAN+rVV10", "program": "dft", "energy_above_hull_meV_per_atom": 39, "magnetic_order": "none"}, "notes_on_the_results": {"notes": ["The least direct gap is only 0.81 eV in r²SCAN+rVV10, whose gaps are usually too narrow, so the electronic permittivity and the figures that grow with it may be too large. In our tests r²SCAN's ε∞ was 7% above measurement in GaAs, but 29% in Cu₂O, whose band edge has d states.", "Of the 3.35 that the ions add to the mean permittivity, 0.71 comes from the vibration at 225 cm⁻¹ (kinetic energy 52% Se and 45% Sn), 0.67 from that at 67 cm⁻¹ (69% Se and 30% Sn) and 0.65 from that at 56 cm⁻¹ (93% Se). The polar vibrations' mean frequency, weighted by what each adds and taken over inverse squares, is 87 cm⁻¹.", "The lowest optical vibration's kinetic energy is 98% Se, and the highest one's 59% Ge and 34% Se.", "The remaining notes are on the crystal's structure and ground state.", "At its size, the gap in r²SCAN+rVV10 is typically 20 to 40% too narrow, by our tests, and can be under half the real one."]}, "run_times": {"this_property": ["r²SCAN+rVV10 finite-difference Γ-point phonons with their ground state (12 atoms, 64 k-points): 1.8 min on 16 vCPUs (Intel Xeon).", "r²SCAN DFPT permittivity and Born charges with their ground state (12 atoms, 64 k-points, 512-point k-mesh for the density and further k-points of its own for the field's response): 2.2 min on 16 vCPUs (AMD EPYC).", "Together these used 65 vCPU-minutes."]}}